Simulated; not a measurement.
{"formula": "SnS2", "space_group": "P-3m1", "property": "point defect", "of": {"defect": "N on S's site"}, "method": {"name": "HSE06 supercell at one k-point, with the atoms relaxed from where r²SCAN+rVV10 left them after a search in PBEsol, and corrected for its size, with r²SCAN+rVV10's changes of energy in a larger supercell of 108 atoms", "program": "VASP 6.6.1, with our DFT code for the band gap and the permittivities, and pydefect 0.10.1 for the correction", "known_error": "Only two deep acceptors' levels were checked, which were 0.06 and 0.13 eV deeper than measured; those tests had no larger supercell and no relaxation in the hybrid."}, "notes": ["Charges from +3 to −1 were calculated, in a supercell of 54 atoms whose images lie 11.0 Å apart. There, at one mean-value k-point, away from Γ, VASP relaxed 19 defect structures with PBEsol, and then, with r²SCAN+rVV10, the best at each charge that the defect held. A relaxation stops, often at its first step in the second functional, once it is predicted to gain under 4 meV more in the first or 8 meV in the second, and that gain is counted. One that runs out of steps may have up to 50 meV left. The size correction (after Kumagai and Oba) uses a static permittivity of 5.6 to 17.0 by axis.", "The remaining notes are on the crystal's structure and ground state.", "The gap in r²SCAN+rVV10 is typically 20 to 30% too narrow, by our tests."], "caution": "Some of these results are doubtful; see the notes after them.", "values": {"host_band_gap_eV": 2.4, "stable_charges": [3, 1, 0, -1], "transition_levels": [{"charges": "+3/+1", "above_valence_band_eV": 0.87, "below_conduction_band_eV": 1.53}, {"charges": "+1/0", "above_valence_band_eV": 1.05, "below_conduction_band_eV": 1.35}, {"charges": "0/-1", "above_valence_band_eV": 1.29, "below_conduction_band_eV": 1.11}], "capture_of_a_carrier": {"charge_before": -1, "captures": "hole", "zero_phonon_line_eV": 1.29, "relaxation_energy_eV": 0.63, "mean_phonon_energy_meV": 30, "huang_rhys_factor": 21.5, "classical_barrier_to_nonradiative_capture_eV": 0.17, "emission_peak_if_radiative_eV": 0.65, "emission_width_at_300_K_eV": 0.45}}, "structure": {"cell": {"a": 3.661, "c": 5.965}, "sites": [["Sn", "1a", 0, 0, 0], ["S", "2d", "1/3", "2/3", 0.2455]], "relaxed_in": "r²SCAN+rVV10", "starting_structure": "a calculated one from the Materials Project"}, "ground_state": {"method": "r²SCAN+rVV10", "program": "our DFT code", "energy_above_hull_meV_per_atom": 0, "magnetic_order": "none"}, "notes_on_the_results": {"notes": ["VASP then relaxed the perfect cell and five of the defect's structures in HSE06, on the same lattice but without dispersion forces. The perfect cell's atoms moved by up to 0.02 Å, which gained 0.11 eV, and the defect's structures were given the same moves beforehand. The valence-band top is the perfect cell's highest level, moved by r²SCAN's step from its k-point to the true top. The gap of 2.40 eV is HSE06's by our DFT code on r²SCAN's structure, plus the 0.08 eV by which relaxing widened it at the cell's k-point. These values leave out spin–orbit coupling, which hardly changes the ground state's gap.", "With r²SCAN+rVV10, VASP also relaxed the states that are stable or nearly so in a larger supercell, of 108 atoms whose images lie 14.0 Å apart, and corrected them likewise. That changed their energies by +0.96 eV at +3, +0.46 eV at +2, +0.15 eV at +1, +0.01 eV at 0 and −0.07 eV at −1. HSE06 wasn't run in that cell, and its energies at those charges are given the same changes. A still larger cell might move a level by up to as much again, either way.", "As the Fermi level rises through the gap, the defect's charge goes from +3 to +1, then 0, then −1. (+3/+1) lies 0.87 eV above the valence-band top and 1.53 eV below the conduction-band bottom. It takes more than one electron at once (negative U), and there the charge +2 lies 0.70 eV higher. (+1/0) lies 1.05 eV above the valence-band top and 1.35 eV below the conduction-band bottom. (0/−1) lies 1.29 eV above the valence-band top and 1.11 eV below the conduction-band bottom.", "Counting from the valence-band top, the study from r²SCAN+rVV10's energies, in HSE06's gap of 2.32 eV on r²SCAN's structure, has (+3/0) at 0.79 eV; (0/−1) at 1.27 eV.", "At a charge of −1, it has 3 Sn at 2.11 Å, where S had 3 Sn at 2.56 Å, and lies 0.6 Å off the site. At a charge of 0, with one unpaired electron and 78% of the atoms' spin on one N, it has 3 Sn at 2.20 Å, where S had 3 Sn at 2.56 Å, and lies 0.7 Å off the site. At a charge of +1, it has 1 S at 1.66 Å and 2 Sn at 2.09 Å, where S had 3 Sn at 2.56 Å, and lies 2.3 Å off the site. At a charge of +3, it has 1 S at 1.68 Å and 3 Sn at 2.21 to 2.35 Å, where S had 3 Sn at 2.56 Å, and lies 0.6 Å off the site, and one S atom has moved 2.4 Å towards the defect's site.", "The defect's own relaxation in HSE06 gained 0.06 eV at +3, 0.06 eV at +2, 0.03 eV at +1, 0.00 eV at 0 and 0.00 eV at −1.", "At a charge of −1 the defect can capture a hole from the valence-band top, which frees 1.29 eV. The atoms then move, by 2.5 amu^½ Å in mass-weighted distance, and give 0.63 eV to phonons, so the emission peaks at 0.65 eV. Of that relaxation, 0.16 eV is the correction for the cell's size, mostly for the ions' polarisation beyond it. The motion and its forces are only those within the cell. By the forces that set off that motion, the phonons' mean energy is 30 meV, and so the Huang–Rhys factor is 21. That makes the band 0.32 eV wide at half its height in the cold, and 0.45 eV at 300 K. The two states' parabolas cross 0.17 eV up, which is the classical barrier to capture without light. Any error in HSE06's gap passes into these energies. Stiff modes rule the phonons' mean energy, so the Huang–Rhys factor is a lower bound. In our one test, HSE06 put the emission of C in GaN 0.6 eV too low.", "At a charge of +1 it has moved so far that it is really an interstitial beside a vacancy. At a charge of +3 the larger supercell changed the energy by far more than is usual, so the two cells may have relaxed to different structures, and the energies and levels there are less sure. Only the nearest neighbours are listed, so longer bonds may be left out."]}, "run_times": {"this_property": ["Our DFT code, r²SCAN single point, 2 runs (3 atoms): 4 s (196 k-points) and 5 s (700 k-points) on 4 vCPUs (AMD EPYC).", "Our DFT code, r²SCAN single point with band energies, 4 runs (3 atoms): from 3 s (196 k-points, bands at 32 k-points) to 4 s (288 k-points, bands at 4 k-points) on 4 vCPUs (AMD EPYC), summing to 15 s.", "Our DFT code, HSE06 single point with band energies (3 atoms, 196 k-points, bands at 6 k-points): 25 s on 16 vCPUs (AMD EPYC).", "Our DFT code, r²SCAN DFPT Γ-point phonons, permittivity and Born charges with their ground state (3 atoms, 243 k-points, 243-point k-mesh for the density and further k-points of its own for the field's response): 14 s on 4 vCPUs (AMD EPYC).", "pydefect, finite-size charge corrections, 29 runs: 2 to 3 s each on 4 vCPUs (AMD EPYC), summing to 70 s.", "Its runs, timed or not, include those on the perfect crystal, and the semilocal search for the defect's structures."]}}